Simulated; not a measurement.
{"material": "P-4m2 Ga₂AsP(100) [zincblende (110)] on P4₂/ncm AuBr(001)", "family": "junctions of semiconductors and insulators", "design": {"substrate": "AuBr", "film": "Ga2AsP", "fit": 1}, "method": "One abrupt interface between two stoichiometric slabs in vacuum, at 0 K, with the film strained to the substrate. Indices are on the axes of each space group's standard setting. Each crystal was relaxed beforehand in r²SCAN+rVV10 in VASP. The learned potential PET-MAD ranked its faces and endings, and with D3 chose the arrangement, and but for magnetic metals and some other magnets set the film's thinning and inner displacements and each slab's far face, which DFT holds as they are. r²SCAN+rVV10 in our DFT code (PAW, 480 eV, dipole correction) relaxed up to 6 Å on each side of the interface, and the same atoms of each slab alone, for up to three pairs of endings. The values are those of the pair with the highest work of separation less the cost of its two cuts, which is the potential's less what the bare slabs gain in DFT. Band edges are those of the unstrained bulk crystals in HSE06, plus any spin–orbit shift from r²SCAN in VASP, lined up by the atoms' potentials in each slab's middle, and followed to the interface along any field there.", "check_against_measurements": {"summary": "The valence offsets were compared with published measurements on 103 pairs, whatever face was measured, and the conduction offsets on 40, many of them derived from measured gaps. They were 0.91 and 0.93 eV off (root mean square). Half of the valence offsets were within 0.38 eV, but 19 missed by over 1 eV, and the worst by 3.9 eV. Sorted afterwards, those with a face that is said to be made neutral by a partly filled plane, or with a warning of a field, did no better than predicting no change, and those with a gap of over 6 eV were about 1.2 eV off. The work and the dipole are unchecked. About a fifth of the library was added after this comparison: most of its magnets, ordered alloys and semimetals, every crystal of over 24 atoms, and those with Pr, Nd or a noble gas.", "properties": {"valence offset": {"bar": "missed, with a mean error in a change of 0.92 eV, against a bar of 0.35 and 1.76 for predicting no change", "least_change_taken_as_resolved": "0.95 eV"}, "conduction offset": {"bar": "missed, with a mean error in a change of 0.70 eV, against a bar of 0.35 and 1.42 for predicting no change", "least_change_taken_as_resolved": "0.95 eV"}}}, "warnings": ["Under this face, Ga₂AsP's ordered cell has planes with unlike shares of As and P, where a random alloy's are alike. So its bare levels and the values belong to this ordering and ending, and needn't be the alloy's.", "Ga₂AsP is a small ordered cell, which stands for a crystal whose mixed atoms are usually disordered. Its gap and band edges may differ from a random one's by a few tenths of an eV.", "Nothing tests how far the two crystals would react in time, or whether this interface could be grown. Other faces, endings or oxygen contents can give very different values."], "caution": "Some of these results are doubtful; see the notes after them.", "substrate": {"formula": "AuBr", "space_group": "P4_2/ncm", "lattice_lengths_A": [4.184, 4.184, 12.564], "face": "(001)", "cells_in_the_ending": 1, "outer_planes_before_relaxing": "Br, Au₂ at 2.0 Å", "on_the_relaxed_bare_face": "each element's outermost atom lies at a depth of 0.0 Å for Br and 2.0 Å for Au", "hse06_gap_eV": 2.5, "r2scan_rvv10_gap_without_spin_orbit_coupling_eV": 1.82, "spin_orbit_coupling_included": true, "bare_ionisation_energy_eV": 5.8, "bare_electron_affinity_eV": 3.29}, "film": {"formula": "Ga2AsP", "space_group": "P-4m2", "lattice_lengths_A": [3.912, 3.912, 5.561], "face": "(100)", "cells_in_the_ending": 1, "outer_planes_before_relaxing": "GaP, GaAs at 2.0 Å", "on_the_relaxed_bare_face": "each element's outermost atom lies at a depth of 0.0 Å for P, 0.6 Å for Ga and 2.1 Å for As", "note": "The lattice lengths are the unstrained crystal's, and the bare levels the strained film's.", "hse06_gap_eV": 1.76, "r2scan_rvv10_gap_without_spin_orbit_coupling_eV": 1.45, "spin_orbit_coupling_included": true, "bare_ionisation_energy_eV": 5.35, "bare_electron_affinity_eV": 3.59}, "fit": "5 cells of Ga₂AsP(100) on 6 of AuBr(001), with [02-1] along [120], in 105.0 Å² and 192 atoms; the film is strained by +0.9% and −4.3% in the plane and +0.4% along its normal", "values": {"valence_offset_eV": 0.5, "conduction_offset_eV": -0.25, "work_of_separation_J_per_m2": 0.19, "shortest_distance_across_A": 3.28, "interface_dipole_eV": 0.05, "alignment": "straddling (type I), with the lower conduction edge in Ga₂AsP and the higher valence edge in Ga₂AsP"}, "standard_errors": {"valence_offset_eV": 0.02, "conduction_offset_eV": 0.02, "interface_dipole_eV": 0.03, "shortest_distance_across_A": 0.04}, "definitions": {"valence_offset_eV": "The film's valence edge less the substrate's.", "conduction_offset_eV": "The film's conduction edge less the substrate's.", "work_of_separation_J_per_m2": "The energy to part the interface into two relaxed slabs, with the film still strained.", "shortest_distance_across_A": "The shortest distance between an atom of the substrate and one of the film.", "interface_dipole_eV": "How far joining raises the film's levels against the substrate's, from where a common vacuum level puts them.", "standard_errors": "Rough allowances for tied endings, a field in a slab, charge in r²SCAN's bands or a semimetal's gap on the k-mesh. They aren't statistical, and leave out the method's own error."}, "search": ["the learned potential PET-MAD, with D3's dispersion, relaxed 32 placings of 2 pairs of endings, and has a work of separation of 0.19 J/m² for this one", "AuBr ends, before relaxing and in one cell of its face, in Br, Au₂ at 2.0 Å", "Ga₂AsP ends, before relaxing and in one cell of its face, in GaP, GaAs at 2.0 Å", "Ga₂AsP's indices are on its ordered cell's axes, and its (100) is the (110) face of its parent zincblende"], "other_endings": ["in the same DFT with Ga₂AsP ending in GaAs, GaP at 2.0 Å, which ranks 0.01 J/m² behind: valence offset +0.47 eV, conduction offset −0.28 eV, dipole −0.01 eV and work of separation 0.18 J/m², with a bare ionisation energy of 5.32 eV for Ga₂AsP and As–Br nearest across (its joined cell's furthest atom, of Ga, moved 0.64 Å)", "another pair of endings ties with the first, in this ranking or in the potential's alone, so its values could have come first"], "bonding": "shortest distance across 3.28 Å (P–Br, the film's atom first); contacts within 1.17 times their covalent radii and 0.7 Å of both atoms' shortest: none", "structure": {"cell_A": [[4.184, 8.367, 0.0], [-8.367, 8.367, 0.0], [0.0, 0.0, 56.0]], "symbols": "Br Au Au Br Br Au Au Br Br Au Au Br Br Au Au Br Br Au Au Br Br Au Au Br Br Au Au Br Br Au Au Br Br Au Au Br Br Au Au Br Br Au Au Br Br Au Au Br Br Au Au Br Br Au Au Br Br Au Au Br Br Au Au Br Br Au Au Br Br Au Au Br Ga As Ga P Ga As Ga P Ga As Ga P Ga As Ga P Ga As Ga P Ga As Ga P Ga As Ga P Ga As Ga P Ga As Ga P Ga As Ga P Ga As Ga P Ga As Ga P Ga As Ga P Ga As Ga P Ga As Ga P Ga As Ga P Ga As Ga P Ga As Ga P Ga As Ga P Ga As Ga P Ga As Ga P Ga As Ga P Ga As Ga P Ga As Ga P Ga As Ga P Ga As Ga P Ga As Ga P Ga As Ga P Ga As Ga P Ga As Ga P", "substrate_atoms": 72, "positions_from_the_learned_potential_A": [[-4.18, 6.27, 7.16], [-3.14, 5.22, 9.15], [-1.04, 7.31, 9.15], [-2.09, 4.18, 11.14], [-4.18, 6.28, 13.44], [-1.05, 5.23, 15.43], [-3.14, 7.32, 15.43], [-2.09, 4.18, 17.41], [-4.12, 6.25, 19.75], [-3.1, 5.19, 21.76], [-1.07, 7.34, 21.74], [-2.1, 4.11, 23.77], [-4.18, 10.46, 7.16], [-3.14, 9.41, 9.15], [-1.04, 11.5, 9.15], [-2.09, 8.36, 11.14], [-4.18, 10.46, 13.44], [-1.05, 9.41, 15.43], [-3.14, 11.5, 15.43], [-2.09, 8.37, 17.41], [-4.23, 10.47, 19.74], [-3.15, 9.43, 21.71], [-1.03, 11.5, 21.6], [-2.12, 8.43, 23.73], [-4.18, 14.64, 7.16], [-3.14, 13.59, 9.15], [-5.23, 7.31, 9.15], [-2.09, 12.54, 11.14], [-4.18, 14.64, 13.44], [-5.23, 5.23, 15.43], [-7.32, 7.32, 15.43], [-2.09, 12.55, 17.41], [-4.15, 14.61, 19.6], [-3.12, 13.58, 21.61], [-5.2, 7.29, 21.72], [-2.06, 12.55, 23.6], [0.0, 2.09, 7.16], [-7.32, 9.41, 9.15], [-5.23, 11.5, 9.15], [-6.27, 8.36, 11.14], [-0.0, 2.09, 13.44], [-5.23, 9.41, 15.43], [1.05, 3.14, 15.43], [-6.28, 8.37, 17.41], [0.03, 2.09, 19.76], [-7.29, 9.38, 21.74], [-5.24, 11.53, 21.74], [-6.26, 8.3, 23.73], [0.0, 6.27, 7.16], [1.05, 5.22, 9.15], [3.14, 7.31, 9.15], [-6.27, 12.54, 11.14], [0.0, 6.28, 13.44], [-5.23, 13.6, 15.43], [1.05, 7.32, 15.43], [2.09, 4.18, 17.41], [-0.03, 6.26, 19.77], [1.04, 5.23, 21.75], [3.15, 7.3, 21.56], [-6.26, 12.58, 23.76], [0.0, 10.46, 7.16], [1.05, 9.41, 9.15], [-1.04, 3.13, 9.15], [2.09, 8.36, 11.14], [0.0, 10.46, 13.44], [-1.05, 1.05, 15.43], [1.05, 11.5, 15.43], [2.09, 8.37, 17.41], [-0.01, 10.47, 19.6], [1.05, 9.4, 21.56], [-1.03, 3.11, 21.75], [2.09, 8.33, 23.53], [-5.07, 6.49, 48.07], [-1.44, 3.41, 48.84], [-1.98, 4.52, 46.71], [-4.28, 4.93, 46.54], [-4.88, 6.13, 44.58], [-1.37, 3.29, 44.65], [-1.98, 4.52, 42.66], [-4.28, 4.93, 42.66], [-4.88, 6.1, 40.69], [-1.36, 3.25, 40.69], [-1.98, 4.52, 38.72], [-4.28, 4.93, 38.73], [-4.88, 6.1, 36.76], [-1.36, 3.25, 36.76], [-1.98, 4.52, 34.79], [-4.28, 4.93, 34.8], [-4.88, 6.1, 32.83], [-1.36, 3.25, 32.83], [-1.99, 4.53, 30.87], [-4.29, 4.94, 30.86], [-4.86, 6.08, 28.84], [-1.36, 3.25, 28.9], [-2.16, 4.84, 27.3], [-4.37, 5.09, 26.75], [0.79, 3.14, 48.07], [-3.95, 8.43, 48.84], [-4.49, 9.54, 46.71], [-6.79, 9.95, 46.54], [0.98, 2.79, 44.58], [-3.88, 8.31, 44.65], [-4.49, 9.54, 42.66], [-6.79, 9.95, 42.66], [0.98, 2.76, 40.69], [-3.87, 8.27, 40.69], [-4.49, 9.54, 38.72], [-6.79, 9.95, 38.73], [0.98, 2.76, 36.76], [-3.87, 8.27, 36.76], [-4.49, 9.54, 34.79], [-6.79, 9.95, 34.8], [0.98, 2.76, 32.83], [-3.87, 8.27, 32.83], [-4.5, 9.54, 30.87], [-6.8, 9.96, 30.86], [0.98, 2.74, 28.85], [-3.87, 8.26, 28.89], [-4.68, 9.87, 27.31], [-6.89, 10.11, 26.76], [-1.72, 8.16, 48.07], [1.91, 5.08, 48.84], [1.37, 6.19, 46.71], [-0.93, 6.61, 46.54], [-1.53, 7.81, 44.58], [1.98, 4.96, 44.65], [1.37, 6.19, 42.66], [-0.93, 6.6, 42.66], [-1.53, 7.78, 40.69], [1.99, 4.92, 40.69], [1.37, 6.19, 38.72], [-0.93, 6.6, 38.73], [-1.53, 7.78, 36.76], [1.99, 4.92, 36.76], [1.37, 6.19, 34.79], [-0.93, 6.6, 34.8], [-1.53, 7.78, 32.83], [1.99, 4.92, 32.83], [1.35, 6.2, 30.88], [-0.95, 6.62, 30.86], [-1.52, 7.77, 28.83], [1.99, 4.91, 28.91], [1.19, 6.51, 27.33], [-1.01, 6.74, 26.76], [-4.23, 13.18, 48.07], [-0.6, 10.1, 48.84], [-1.14, 11.21, 46.71], [-3.44, 11.63, 46.54], [-4.04, 12.83, 44.58], [-0.53, 9.98, 44.65], [-1.14, 11.22, 42.66], [-3.44, 11.62, 42.66], [-4.04, 12.8, 40.69], [-0.52, 9.94, 40.69], [-1.14, 11.22, 38.72], [-3.44, 11.62, 38.73], [-4.04, 12.8, 36.76], [-0.52, 9.94, 36.76], [-1.14, 11.22, 34.79], [-3.44, 11.62, 34.8], [-4.04, 12.8, 32.83], [-0.52, 9.94, 32.83], [-1.16, 11.22, 30.87], [-3.46, 11.63, 30.87], [-4.03, 12.78, 28.85], [-0.52, 9.94, 28.9], [-1.33, 11.55, 27.31], [-3.54, 11.77, 26.77], [1.62, 9.84, 48.07], [-3.11, 15.12, 48.84], [-7.84, 7.86, 46.71], [2.41, 8.28, 46.54], [1.81, 9.48, 44.58], [-3.04, 15.0, 44.65], [-7.84, 7.87, 42.66], [2.42, 8.27, 42.66], [1.82, 9.45, 40.69], [-3.03, 14.96, 40.69], [-7.84, 7.87, 38.72], [2.42, 8.27, 38.73], [1.82, 9.45, 36.76], [-3.03, 14.96, 36.76], [-7.84, 7.87, 34.79], [2.42, 8.27, 34.8], [1.82, 9.45, 32.83], [-3.03, 14.96, 32.83], [-7.84, 7.87, 30.87], [2.41, 8.28, 30.88], [1.82, 9.44, 28.89], [-3.03, 14.95, 28.9], [-8.02, 8.2, 27.34], [2.32, 8.43, 26.82]], "relaxed_positions_A": [[-4.18, 6.27, 7.16], [-3.14, 5.22, 9.15], [-1.04, 7.31, 9.15], [-2.09, 4.18, 11.14], [-4.18, 6.28, 13.44], [-1.05, 5.23, 15.43], [-3.14, 7.32, 15.43], [-2.09, 4.18, 17.41], [-4.12, 6.26, 19.76], [-3.1, 5.2, 21.76], [-1.07, 7.34, 21.74], [-2.1, 4.11, 23.77], [-4.18, 10.46, 7.16], [-3.14, 9.41, 9.15], [-1.04, 11.5, 9.15], [-2.09, 8.36, 11.14], [-4.18, 10.46, 13.44], [-1.05, 9.41, 15.43], [-3.14, 11.5, 15.43], [-2.09, 8.37, 17.41], [-4.23, 10.47, 19.75], [-3.15, 9.43, 21.72], [-1.03, 11.5, 21.61], [-2.11, 8.41, 23.73], [-4.18, 14.64, 7.16], [-3.14, 13.59, 9.15], [-5.23, 7.31, 9.15], [-2.09, 12.54, 11.14], [-4.18, 14.64, 13.44], [-5.23, 5.23, 15.43], [-7.32, 7.32, 15.43], [-2.09, 12.55, 17.41], [-4.15, 14.62, 19.61], [-3.13, 13.58, 21.61], [-5.21, 7.29, 21.73], [-2.07, 12.55, 23.6], [0.0, 2.09, 7.16], [-7.32, 9.41, 9.15], [-5.23, 11.5, 9.15], [-6.27, 8.36, 11.14], [0.0, 2.09, 13.44], [-5.23, 9.41, 15.43], [1.05, 3.14, 15.43], [-6.28, 8.37, 17.41], [0.03, 2.09, 19.76], [-7.29, 9.38, 21.74], [-5.25, 11.53, 21.75], [-6.26, 8.31, 23.73], [0.0, 6.27, 7.16], [1.05, 5.22, 9.15], [3.14, 7.31, 9.15], [-6.27, 12.54, 11.14], [0.0, 6.28, 13.44], [-5.23, 13.6, 15.43], [1.05, 7.32, 15.43], [2.09, 4.18, 17.41], [-0.03, 6.26, 19.77], [1.04, 5.23, 21.75], [3.14, 7.31, 21.57], [-6.27, 12.58, 23.76], [0.0, 10.46, 7.16], [1.05, 9.41, 9.15], [-1.04, 3.13, 9.15], [2.09, 8.36, 11.14], [0.0, 10.46, 13.44], [-1.05, 1.05, 15.43], [1.05, 11.5, 15.43], [2.09, 8.37, 17.41], [-0.01, 10.47, 19.61], [1.05, 9.4, 21.56], [-1.03, 3.12, 21.75], [2.1, 8.36, 23.55], [-5.07, 6.5, 48.07], [-1.44, 3.41, 48.84], [-1.98, 4.52, 46.7], [-4.29, 4.94, 46.54], [-4.89, 6.14, 44.58], [-1.37, 3.29, 44.65], [-1.99, 4.53, 42.65], [-4.28, 4.93, 42.65], [-4.88, 6.11, 40.69], [-1.36, 3.25, 40.69], [-1.99, 4.53, 38.72], [-4.28, 4.93, 38.72], [-4.88, 6.11, 36.76], [-1.36, 3.25, 36.76], [-1.99, 4.53, 34.79], [-4.28, 4.93, 34.79], [-4.88, 6.11, 32.83], [-1.36, 3.25, 32.83], [-1.99, 4.53, 30.87], [-4.29, 4.94, 30.86], [-4.86, 6.08, 28.84], [-1.36, 3.25, 28.89], [-2.16, 4.84, 27.3], [-4.37, 5.09, 26.74], [0.78, 3.15, 48.07], [-3.95, 8.43, 48.84], [-4.49, 9.54, 46.7], [-6.8, 9.96, 46.54], [0.97, 2.79, 44.58], [-3.88, 8.31, 44.65], [-4.5, 9.55, 42.65], [-6.79, 9.95, 42.65], [0.98, 2.76, 40.69], [-3.87, 8.27, 40.69], [-4.5, 9.55, 38.72], [-6.79, 9.95, 38.72], [0.98, 2.76, 36.76], [-3.87, 8.27, 36.76], [-4.5, 9.55, 34.79], [-6.79, 9.95, 34.79], [0.98, 2.76, 32.83], [-3.87, 8.27, 32.83], [-4.5, 9.54, 30.86], [-6.8, 9.96, 30.86], [0.98, 2.74, 28.85], [-3.86, 8.26, 28.88], [-4.68, 9.87, 27.31], [-6.89, 10.11, 26.76], [-1.73, 8.17, 48.07], [1.9, 5.09, 48.84], [1.36, 6.2, 46.7], [-0.94, 6.61, 46.54], [-1.54, 7.81, 44.58], [1.97, 4.97, 44.65], [1.36, 6.2, 42.65], [-0.94, 6.61, 42.65], [-1.53, 7.78, 40.69], [1.98, 4.93, 40.69], [1.36, 6.2, 38.72], [-0.94, 6.61, 38.72], [-1.53, 7.78, 36.76], [1.98, 4.93, 36.76], [1.36, 6.2, 34.79], [-0.94, 6.61, 34.79], [-1.53, 7.78, 32.83], [1.98, 4.93, 32.83], [1.35, 6.2, 30.87], [-0.95, 6.62, 30.85], [-1.52, 7.76, 28.83], [1.99, 4.91, 28.9], [1.19, 6.52, 27.32], [-1.01, 6.74, 26.75], [-4.24, 13.19, 48.07], [-0.61, 10.11, 48.84], [-1.15, 11.22, 46.7], [-3.45, 11.63, 46.54], [-4.05, 12.83, 44.58], [-0.54, 9.99, 44.65], [-1.15, 11.22, 42.65], [-3.45, 11.63, 42.65], [-4.04, 12.8, 40.69], [-0.53, 9.95, 40.69], [-1.15, 11.22, 38.72], [-3.45, 11.63, 38.72], [-4.04, 12.8, 36.76], [-0.53, 9.95, 36.76], [-1.15, 11.22, 34.79], [-3.45, 11.63, 34.79], [-4.04, 12.8, 32.83], [-0.53, 9.95, 32.83], [-1.16, 11.22, 30.87], [-3.46, 11.63, 30.86], [-4.03, 12.77, 28.85], [-0.52, 9.94, 28.89], [-1.32, 11.55, 27.3], [-3.54, 11.78, 26.76], [1.62, 9.84, 48.07], [-3.12, 15.13, 48.84], [-7.84, 7.87, 46.7], [2.41, 8.28, 46.54], [1.81, 9.48, 44.58], [-3.05, 15.01, 44.65], [-7.84, 7.87, 42.65], [2.41, 8.28, 42.65], [1.81, 9.45, 40.69], [-3.04, 14.97, 40.69], [-7.84, 7.87, 38.72], [2.41, 8.28, 38.72], [1.81, 9.45, 36.76], [-3.04, 14.97, 36.76], [-7.84, 7.87, 34.79], [2.41, 8.28, 34.79], [1.81, 9.45, 32.83], [-3.04, 14.97, 32.83], [-7.85, 7.87, 30.87], [2.4, 8.28, 30.87], [1.82, 9.44, 28.88], [-3.02, 14.95, 28.89], [-8.01, 8.2, 27.33], [2.33, 8.43, 26.81]], "largest_force_eV_per_A": 0.014}, "notes_on_the_results": {"warnings": ["The calculated cell of AuBr differs in shape from its measured one by over 5%, so the fit and the strains may not be the real crystal's."]}, "run_times": ["structure search with the learned potential PET-MAD and D3 (192 atoms): 376 s on 16 vCPUs (AMD EPYC).", "r²SCAN+rVV10 potentials and edges of a bulk crystal in our DFT code, 2 runs (4 to 8 atoms): 5 to 7 s each on 16 vCPUs (AMD EPYC, Intel Xeon).", "HSE06 band edges of a bulk crystal in our DFT code, 2 runs (4 to 8 atoms): 6 to 9 s each on 16 vCPUs (AMD EPYC).", "r²SCAN+rVV10 relaxation of a slab in our DFT code, 5 runs (72 to 192 atoms): 28 to 533 s each on 16 vCPUs (AMD EPYC, Intel Xeon).", "r²SCAN+rVV10 single point of a slab in our DFT code, 5 runs (72 to 192 atoms): 54 to 521 s each on 16 vCPUs (AMD EPYC)."]}